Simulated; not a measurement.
{"formula": "As2SeS2", "space_group": "P2_1/c", "property": "surface energy and band edges", "of": {"face": "(1 1 0)", "termination": "As, with Se at 0.09 Å beneath it as cut"}, "method": {"name": "r²SCAN+rVV10 on a slab, with HSE06 for the band edges that are marked so", "program": "dft", "known_error": "In our tests on ten faces, ionisation energies were on average 0.4 eV off in HSE06 and 0.8 in r²SCAN, and up to 1.1 and 1.7 too low (MgO), and seven faces' affinities 0.3 and 0.4 eV off on average, and up to 0.9 and 1.2; the surface energy is untested."}, "notes": ["Layers, chains or molecules can stay where the learned potential left them, with forces under the limit, so the outer atoms' moves are unsure.", "The cut breaks 1.6 As–Se (2.45 Å) bonds per nm², for the two new faces together.", "The slab is bare and stoichiometric. A learned potential (PET-OMat) chose its cut and starting positions, from which r²SCAN+rVV10 relaxed it, with its middle held. A reconstruction may have been missed.", "The remaining notes are on the crystal's structure and ground state.", "The gap in r²SCAN+rVV10 is typically 20 to 30% too narrow, by our tests."], "caution": "Some of these results are doubtful; see the notes after them.", "structure": {"cell": {"a": 4.483, "b": 9.459, "c": 11.922, "beta": 107.48}, "sites": [["As", "4e", 0.053, 0.1288, 0.2786], ["As", "4e", 0.288, 0.673, 0.9832], ["Se", "4e", 0.1803, 0.0825, 0.6633], ["S", "4e", 0.0603, 0.7044, 0.5987], ["S", "4e", 0.3688, 0.6313, 0.3831]], "relaxed_in": "r²SCAN+rVV10", "starting_structure": "a calculated one from the Materials Project", "slab": {"atoms": 100, "thickness_A": 19.5, "surface_cell": {"a": 10.47, "b": 11.92, "gamma": 82.6}}}, "values": {"surface_energy_J_per_m2": 0.27, "ionisation_energy_eV": 5.48, "electron_affinity_eV": 4.25, "ionisation_energy_hse06_eV": 5.78, "electron_affinity_hse06_eV": 3.99, "gap_at_face_eV": 1.23, "tensile_surface_stress_averaged_over_directions_N_per_m": 0.1, "outer_atoms_move_out_from_slab_middle_A": {"As": 0.16}}, "ground_state": {"method": "r²SCAN+rVV10", "program": "dft", "energy_above_hull_meV_per_atom": 20, "magnetic_order": "none"}, "notes_on_the_results": {"notes": ["Relaxing forms new As–Se bonds of 2.42 Å in place of severed ones.", "It moves As atoms by up to 1.8 Å, so the values are of a face that has rearranged, and may no longer end as it was cut.", "Another cut of this face gives 0.34 J/m².", "The remaining notes are on the crystal's structure and ground state.", "The crystal's relaxation moved far from the starting structure.", "The crystal lies 20 meV per atom above another structure of this formula, one from our own calculations in space group P2_1/c too but with its atoms arranged differently."]}, "run_times": {"this_property": ["The learned potential PET-OMat, first guess at the structure, which DFT may not use (20 atoms): 12 s on 4 vCPUs (AMD EPYC).", "The learned potential PET-OMat, screening and relaxations of candidate slabs, 3 runs (at most 128 atoms): from 1.8 min (1 face) to 7.1 min (14 faces) on 16 vCPUs, summing to 12 min.", "r²SCAN+rVV10 relaxation in a fixed cell, 10 runs (4 k-points, cell with vacuum): from 30 s (60 atoms, 6 steps) to 4.3 min (60 atoms, 19 steps) on 16 vCPUs, summing to 25 min.", "r²SCAN+rVV10 single point, 17 runs: from 4 s (20 atoms, 36 k-points) to 49 s (60 atoms, 6 k-points, cell with vacuum) on 16 vCPUs, summing to 7.5 min.", "r²SCAN+rVV10 single point (20 atoms, 28 k-points): 27 s on 4 vCPUs (Intel Xeon).", "r²SCAN+rVV10 single point with band energies, 6 runs: from 11 s (20 atoms, 45 k-points, bands at 1 k-point) to 3.1 min (100 atoms, 6 k-points, bands at 12 k-points, cell with vacuum) on 16 vCPUs, summing to 12 min.", "r²SCAN+rVV10 single point with band energies (20 atoms, 20 k-points, bands at 1 k-point): 14 s on 4 vCPUs (Intel Xeon).", "HSE06 single point with band energies (20 atoms, 45 k-points, bands at 2 k-points): 28 s on 32 vCPUs (AMD EPYC).", "HSE06 single point, 5 runs (60 atoms, cell with vacuum): from 1.8 min to 7.4 min (both of those: 4 k-points) on 16 vCPUs, summing to 20 min.", "Together these used 21 vCPU-hours.", "These runs were for 5 cuts of its faces together."]}}